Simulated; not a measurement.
{"formula": "La3Si2O8F", "space_group": "C2/c", "property": "electric field gradients and quadrupole couplings", "method": {"name": "r²SCAN", "program": "dft", "known_error": "In our tests on 74 crystals, 83 quadrupole couplings of various elements lay typically 10% from the measured ones, and within 25% four times in five, though small ones can be far off."}, "notes": ["The gradients are for atoms at rest. Vzz is the tensor's principal value of largest size. A coupling is the size of eQVzz/h, for the isotope's tabulated quadrupole moment Q (Stone, IAEA, INDC(NDS)-0833, 2021). A site's number counts its element's sites in the structure's order.", "The remaining notes are on the crystal's structure and ground state.", "The gap in r²SCAN is typically 20 to 30% too narrow, by our tests."], "values": {"sites": {"La1": {"Vzz_1e21_V_per_m2": -16.6, "asymmetry": 0.32, "Vzz_axis": "at 21° to its shortest bond (to O)", "isotope": "139La", "quadrupole_coupling_size_MHz": 82.5, "highest_NQR_line_MHz": 17.5}, "La2": {"Vzz_1e21_V_per_m2": 20.1, "asymmetry": 0.75, "Vzz_axis": "at 65° to its shortest bond (to O)", "isotope": "139La", "quadrupole_coupling_size_MHz": 99.9, "highest_NQR_line_MHz": 20.1}, "Si": {"Vzz_1e21_V_per_m2": -0.99, "asymmetry": 0.21}, "O1": {"Vzz_1e21_V_per_m2": 3.44, "asymmetry": 0.65, "isotope": "17O", "quadrupole_coupling_size_MHz": 2.13, "highest_NQR_line_MHz": 0.597}, "O2": {"Vzz_1e21_V_per_m2": 3.9, "asymmetry": 0.24, "isotope": "17O", "quadrupole_coupling_size_MHz": 2.41, "highest_NQR_line_MHz": 0.716}, "O3": {"Vzz_1e21_V_per_m2": 3.07, "asymmetry": 0.49, "isotope": "17O", "quadrupole_coupling_size_MHz": 1.9, "highest_NQR_line_MHz": 0.546}, "O4": {"Vzz_1e21_V_per_m2": 3.17, "asymmetry": 0.48, "isotope": "17O", "quadrupole_coupling_size_MHz": 1.96, "highest_NQR_line_MHz": 0.565}, "F": {"Vzz_1e21_V_per_m2": -2.08, "asymmetry": 0.56}}}, "structure": {"cell": {"a": 13.659, "b": 6.514, "c": 8.976, "beta": 96.99}, "sites": [["La", "4e", 0, 0.1039, 0.25], ["La", "8f", 0.1722, 0.4005, 0.6785], ["Si", "8f", 0.1595, 0.046, 0.0237], ["O", "8f", 0.0763, 0.1318, 0.5392], ["O", "8f", 0.1422, 0.2355, 0.1349], ["O", "8f", 0.1526, 0.1022, 0.8469], ["O", "8f", 0.2328, 0.443, 0.4223], ["F", "4e", 0, 0.4911, 0.25]], "relaxed_in": "r²SCAN", "starting_structure": "a guess, made by putting other elements into another crystal's structure, and relaxing or resizing it with learned potentials"}, "ground_state": {"method": "r²SCAN", "program": "dft", "energy_above_hull_meV_per_atom": 0, "magnetic_order": "none"}, "run_times": {"this_property": ["r²SCAN single point with electric field gradients (28 atoms, 120 k-points): 15 s on 16 vCPUs (AMD EPYC)."]}}